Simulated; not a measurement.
{"formula": "K3NaHf2S6", "space_group": "C2/m", "property": "spin–orbit splittings at the band edges", "method": {"name": "r²SCAN with spin–orbit coupling", "program": "dft", "known_error": "In our tests on 11 semiconductors with no atom heavier than tellurium, r²SCAN's split-off energies were typically 5% under the measured ones (in Carrier and Wei, arXiv:cond-mat/0403409), while its gaps are usually too narrow, and its spin splittings have had only one test against measurement (Sakano et al., arXiv:1205.3005)."}, "notes": ["The bands, and so the gap, were made self-consistent with spin–orbit coupling, with no atom moved.", "The crystal has an inversion, which with time reversal keeps every level twofold, so no band's spins are split.", "Coordinates of k are in the reciprocal axes of the conventional cell.", "The remaining notes are on the crystal's structure and ground state.", "The gap in r²SCAN is typically 20 to 30% too narrow, by our tests."], "structure": {"cell": {"a": 6.739, "b": 11.68, "c": 7.591, "beta": 107.24}, "sites": [["K", "2a", 0, 0, 0], ["K", "4g", 0, 0.3443, 0], ["Na", "2d", 0, 0.5, 0.5], ["Hf", "4h", 0, 0.1678, 0.5], ["S", "4i", 0.2006, 0, 0.6936], ["S", "8j", 0.2506, 0.1831, 0.302]], "relaxed_in": "r²SCAN", "starting_structure": "a calculated one from the Open Quantum Materials Database"}, "values": {"r²SCAN_gap_without_the_coupling_eV": 2.64, "r²SCAN_gap_with_the_coupling_eV": 2.59, "valence_top_at": "Γ", "conduction_bottom_at": "zone-boundary point k = (0, 1, 0)", "valence_split_off_energy_eV": 0.17, "valence_spin_splitting_meV": 0, "valence_spin_splitting_coefficient_α_eV_Å": 0, "conduction_spin_splitting_meV": 0, "conduction_spin_splitting_coefficient_α_eV_Å": 0}, "ground_state": {"method": "r²SCAN", "program": "dft", "energy_above_hull_meV_per_atom": 0, "magnetic_order": "none"}, "notes_on_the_results": {"notes": ["Without the coupling, the valence edge at Γ has three levels within 285 meV. With it, the second pair of levels there lies 101 meV lower than the first, and the third 355 meV lower. That fits one threefold level which the crystal field has split, with a split-off energy of 166 meV, though the levels' orbitals weren't examined.", "Without the coupling, the conduction edge isn't a threefold level that lies clear of the other bands, so it gets no split-off energy."]}, "run_times": {"this_property": ["r²SCAN+SOC single point with band energies (12 atoms, 40 k-points, with a search for the band edges over many further k-points): 11 s on 16 vCPUs (AMD EPYC)."]}}